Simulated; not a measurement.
{"material": "amorphous Hf₀.₇Si₀.₃O₂ on monolayer MoTe₂", "family": "amorphous insulators on monolayer channels", "design": {"channel": "MoTe2", "host": "Hf", "guest": "Si", "share": 0.3, "nitrogen": 0}, "what": "band alignment of amorphous Hf₀.₇Si₀.₃O₂ and monolayer MoTe₂, as the mean of 16 stacks", "method": "A stack is periodic, with one perfect trigonal prismatic sheet of 12 formula units between the two faces of a film of the insulator. The film was melted and quenched alone by the learned potential PET-MAD, with every mass set to 25 u, and four hydrogens on each face, which extra anions balance (two H₂O in an oxide). Restraints kept it within 21 Å, the anions apart, and each hydrogen on an anion near its face. That potential, with D3's dispersion, laid the sheet on the film and set the stack's height. Then r²SCAN+rVV10 relaxed its atoms for up to about eight steps at Γ, and r²SCAN at one other k-point lined up the sheet and the film's middle by the potentials at their atoms. The insulator's edges are medians over 6 cells of the glass alone, which PET-MAD quenched and r²SCAN relaxed. They are from PBE0 with 1/ε∞ of exact exchange, in one snapshot of PET-MAD's zero-point and 300 K vibrations. The sheet is cut from the 2H crystal, as r²SCAN+rVV10 relaxes that. Its edges are the free sheet's in HSE06, each moved as spin–orbit coupling moves r²SCAN's. The code is our DFT code, but for the crystal, the spin–orbit shifts and the glass's ε∞, which are VASP's. The optical permittivity is from r²SCAN in VASP.", "check_against_measurements": {"summary": "This method failed its check, against 20 barriers for holes by photoemission on MoS₂ and WS₂ of one or more layers. A change of insulator was 1.31 eV off (root mean square), where 0.5 was allowed and predicting no change gives 1.28. The values were 1.0 eV off, and the worst, one each of TiO₂ and ZnO, 2.5 eV. Three changes of channel on silica were 0.95 eV off, against 0.57. Six conduction edges by internal photoemission were from 0.4 eV too low to 1.4 eV too high. These figures are from before hydrogen was tethered to the anions in the melt. The channel's gap, which the barrier for electrons subtracts, is unchecked, as are the density, the permittivity and the bonds.", "properties": {}}, "caveats": ["The barriers rest on the dipoles of the film's faces, which the potential and the assumed amount of hydrogen set, and the standard errors leave that out. The potential feels no long-range field, and nothing keeps a film unpolarised. So a stack's barriers are for the film's middle, between faces whose own can differ by 2 eV. An insulator that is grown on a sheet may meet it quite differently, and its screening of the sheet's gap isn't included.", "A stack has a gap if r²SCAN gives it over 0.3 eV at its one k-point. The others are averaged in, and the mean is unsound if they are the majority.", "By our own rule, a cell is partly crystallised if its cations' strongest Bragg peak is over half a perfect crystal's. Glassy ones have 0.15 to 0.4 of it, and some lie between.", "The hybrid's gaps of these glasses can miss those of real films by about 2 eV either way. Silica's is 9.9 eV against a measured 8.9 (Afanas'ev and Stesmans, 2000).", "The quick quench leaves defects in some films, such as molecules of water, or silicon with under four anions."], "percent_of_stacks_with_a_gap": 100.0, "channel_gap_ev": 1.373, "values": {"electron_barrier_ev": 1.743, "hole_barrier_ev": 3.784, "insulator_gap_ev": 6.9, "density_g_cm3": 6.655, "optical_permittivity": 3.374}, "standard_errors_of_sampling": {"electron_barrier_ev": 0.126, "hole_barrier_ev": 0.096, "insulator_gap_ev": 0.099, "density_g_cm3": 0.084, "optical_permittivity": 0.043}, "standard_deviation_between_stacks_ev": 0.273, "with_the_glass_edges_from": {"r2scan": {"electron_barrier_ev": 0.955, "hole_barrier_ev": 2.536}, "hse06": {"electron_barrier_ev": 1.314, "hole_barrier_ev": 3.268}, "dielectric_dependent_pbe0_at_rest": {"electron_barrier_ev": 1.843, "hole_barrier_ev": 3.972}}, "partly_crystallised_but_counted_with_the_rest": {"stacks": "0 of 16", "cells_of_the_glass": "0 of 6"}, "estimate_for_four_sheets": {"how": "No such stack was calculated. Four free sheets' edges are placed by the potentials at their outermost sheet's atoms, in the monolayer's line-up. They are from a 6×6 k-mesh, which can widen the gap by about 0.1 eV.", "electron_barrier_ev": 1.763, "hole_barrier_ev": 3.777, "channel_gap_ev": 1.36}, "definitions": "The barrier for holes is the channel's valence edge less the insulator's, and that for electrons is the insulator's conduction edge less the channel's. By our own rule, the glass's valence edge passes over one filled level for every 20 anions, which in oxides usually puts it 0.2 to 0.7 eV under the highest, and with nitrogen can put it further. Its conduction edge passes over up to as many empty levels that are spread over fewer than ten atoms.", "run_times": ["r²SCAN and HSE06 on the channel in our DFT code, 2 runs (3 to 12 atoms): 17 to 235 s each on 16 vCPUs (AMD EPYC, Intel Xeon).", "melt, quench and vibrations of the glass with PET-MAD, 6 runs (102 atoms): 1,969 to 2,621 s each on 4 vCPUs (AMD EPYC).", "r²SCAN relaxation of the glass in our DFT code, 6 runs (102 atoms): 174 to 953 s each on 16 vCPUs (AMD EPYC, Intel Xeon).", "levels of the glass in our DFT code, once with HSE06 and twice with dielectric-dependent PBE0, 6 runs (102 atoms): 341 to 704 s each on 16 vCPUs (AMD EPYC, Intel Xeon).", "melt and quench of the film with PET-MAD, 16 runs (153 atoms): 991 to 2,753 s each on 4 vCPUs (AMD EPYC, Intel Xeon).", "relaxation of the sheet on the film with PET-MAD and D3, 16 runs (189 atoms): 344 to 737 s each on 4 vCPUs (AMD EPYC, Intel Xeon).", "r²SCAN+rVV10 relaxation of the stack in our DFT code, 16 runs (189 atoms): 135 to 258 s each on 16 vCPUs (AMD EPYC, Intel Xeon)."]}